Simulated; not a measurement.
{"material": "amorphous SiO₂/largely crystalline HfO₂ with an oxide layer of 50% Na and 50% Tc, at 10.9×10¹⁴ cations/cm²", "family": "thinner and thicker dipole layers between amorphous silica and largely crystalline hafnia", "design": {"dopant": "Na", "codopant": "Tc", "share": 50, "cations": 12}, "added_cations_1e14_per_cm2": {"Na": 5.44, "Tc": 5.44}, "method": "Learned potentials made this structure. NEP89 quenched the two films, and PET-MAD relaxed them, and then, with every mass set to 25 u, melted the middle of the stack at 5000 K, held it at 3200 K for 4.5 ps, cooled it to 1400 K in 9 ps and then to 100 K, and relaxed it. r²SCAN at 500 eV (PAW, Γ point, dipole correction) then relaxed it for up to 12 steps, towards 0.12 eV/Å. Atoms tagged 0 stayed where the potentials put them, and those tagged 2 moved as one body. The undoped stacks' and crystalline oxides' values were calculated beforehand in the DFT code, with the same PAW files. A threshold shift is the vacuum step of a blank, which is the same stack with a layer of HfO₂, less this stack's. In trials with Tc alone, at eight cations a cell, no chain of bonds joined the silica to the hafnia in 8 of 11 cells. The shift of such a cell is that of two separate faces with the oxide between them, and not of a bonded gate stack. The blank's layer has as many cations as this one. What HSE06 adds to the blank is taken from a blank with eight. No cell was tested for whether bonds still join the silica to the hafnia.", "check_against_measurements": "At this dose the method failed its check. With La, Al and Y, mean shifts from the blank were 0.37 V off, where predicting no shift gives 0.29, though the three came out in the measured order. From the stack with no layer, which wasn't the check's zero, they were 0.20 V off. The measured values were interpolated or scaled from other doses, and the other elements and quantities are unchecked at this one. No measured shift was compared for Na. No measured shift was compared for Tc.", "limits": "There is no silicon channel, gate metal or fixed charge, and the layer was put at the interface by hand. The potentials have no explicit long-range electrostatics. PET-MAD's energies favour large dipoles more than r²SCAN's do, so it probably exaggerates differences between layers. The slab's free faces can set its gap. The melt's height is fixed by an assumed volume for each oxide, which the added thickness mostly repeats.", "note": "This is one small glass. Its step scatters from glass to glass by 0.6 to 1.2 V, depending on the layer, so only the mean of many is a prediction. A state's shares are as the DFT code divides it among the atoms, and another division would give other shares.", "zero_of_the_shifts": "The blank only adds HfO₂ to HfO₂, which should shift nothing, yet its vacuum step lies 0.41 ± 0.05 V from that of the stack with no layer, for an unknown cause. So the zero of these shifts is unsure by about that much, and those from the blank were mostly more negative than the measured ones.", "r2SCAN": {"vacuum_step_hafnia_less_silica_eV": -1.144, "slab_gap_eV": 0.528, "highest_filled_state_shares": {"O": 0.94, "Si": 0.05, "Hf": 0.0, "Na": 0.01, "Tc": 0.0}, "lowest_empty_state_shares": {"O": 0.48, "Si": 0.0, "Hf": 0.03, "Na": 0.0, "Tc": 0.49}, "threshold_shift_V": -0.779, "largest_force_left_eV_per_angstrom": 0.468, "dopants": {"Na": {"effective_coordination_number": 3.91, "oxygen_bond_angstrom": 2.354, "share_of_its_oxygens_on_Si": 0.48, "share_of_its_oxygens_on_Hf": 0.14}, "Tc": {"effective_coordination_number": 3.91, "oxygen_bond_angstrom": 1.714, "share_of_its_oxygens_on_Si": 0.12, "share_of_its_oxygens_on_Hf": 0.25}}, "Si_O_Si_bridges": 44, "oxygens_on_one_Si": 8, "O_O_bonds": 0}, "structure_from_the_learned_potentials": {"cell_angstrom": [10.5, 10.5, 32.0], "elements": "O O O O O O Si O Si Si Si O O O O O Si Si Si O O O O O O Si Si Si O O O Si O O O O Si O O O O Si O O O O Si Si O O Si Si O O Si O O O O O Si Si Si Si O O O Si O O O Si O O Hf O O Hf Hf Hf O O O Hf O O O O Hf O O O Hf O O Hf O O O O Hf O Hf O O Hf O O O O O O Hf Hf Hf O Hf Hf O O O Hf Hf O Hf O O O Hf O Hf O O O O O O O O Hf Hf O O Hf O Na O O Tc O O O O O O O Tc Na O O Na Tc O Na O O O Tc O Na O O O O Tc O O Tc O Na", "tags": "010001100100101110101101100111011110100001101111011100001100000110101010222211121121122122122121222111221222211122111111122211121211212121222211111111111111111111111111111111111111", "positions_angstrom": [[2.609, 7.785, 8.184], [5.562, 5.368, 12.229], [5.663, 5.964, 8.4], [4.306, 8.141, 6.235], [8.296, 1.01, 6.072], [7.736, 8.483, 11.881], [4.132, 1.59, 11.623], [8.242, 5.737, 7.396], [5.286, 4.387, 8.334], [10.22, 5.953, 13.006], [10.488, 8.053, 6.349], [6.395, 3.799, 7.325], [10.278, 7.285, 13.96], [2.153, 3.563, 5.615], [5.338, 3.947, 9.885], [0.48, 0.262, 10.423], [1.688, 5.323, 10.808], [8.825, 5.439, 5.909], [0.519, 7.586, 9.513], [3.838, 4.085, 7.672], [1.839, 1.917, 8.948], [4.325, 8.119, 10.425], [0.274, 1.742, 5.905], [4.908, 1.229, 10.252], [2.589, 1.175, 11.423], [6.728, 1.001, 6.402], [0.624, 3.317, 6.15], [1.966, 0.697, 10.002], [9.766, 8.076, 10.407], [8.565, 0.486, 10.677], [6.477, 1.127, 8.03], [5.686, 0.248, 9.195], [8.939, 6.117, 11.987], [6.535, 9.816, 10.167], [3.289, 5.382, 10.813], [6.797, 8.0, 7.419], [0.751, 3.095, 9.176], [1.538, 8.068, 5.831], [9.853, 0.628, 8.1], [2.889, 5.972, 6.16], [6.051, 10.086, 5.978], [3.094, 8.526, 9.598], [9.801, 2.551, 9.709], [4.785, 4.361, 5.255], [1.126, 5.847, 12.236], [1.285, 3.787, 10.543], [9.024, 3.866, 14.965], [9.705, 0.921, 9.682], [9.567, 6.902, 5.611], [0.823, 5.993, 9.615], [7.45, 10.102, 11.483], [8.482, 7.36, 10.989], [9.976, 4.324, 5.58], [4.895, 9.647, 8.3], [7.15, 6.618, 8.213], [6.222, 2.207, 5.418], [3.728, 0.217, 15.827], [1.692, 8.225, 10.408], [7.487, 4.775, 5.146], [0.604, 3.731, 7.704], [3.409, 4.463, 6.138], [5.507, 8.925, 6.981], [6.265, 3.812, 5.704], [4.631, 4.558, 11.249], [2.818, 10.111, 9.266], [0.049, 7.833, 8.001], [4.227, 3.146, 12.011], [2.859, 7.511, 6.6], [7.644, 6.761, 9.755], [9.984, 9.557, 6.0], [4.459, 0.826, 13.076], [9.77, 0.587, 6.493], [8.846, 3.57, 24.84], [1.853, 8.821, 24.847], [7.096, 10.235, 25.325], [3.596, 1.175, 26.854], [3.58, 7.396, 23.008], [3.73, 0.72, 21.629], [1.837, 3.241, 22.721], [5.348, 2.322, 26.428], [6.48, 0.604, 16.549], [8.805, 4.636, 21.238], [3.602, 8.866, 26.805], [10.406, 0.773, 21.478], [5.279, 5.885, 16.877], [1.849, 6.099, 25.037], [7.099, 6.426, 26.849], [1.916, 4.458, 21.137], [7.098, 4.985, 25.324], [1.849, 3.571, 24.842], [0.079, 7.388, 22.985], [5.351, 3.568, 24.841], [3.598, 10.234, 25.328], [5.315, 4.624, 21.205], [8.848, 8.819, 24.843], [7.095, 5.953, 21.473], [0.1, 6.425, 26.851], [5.347, 0.848, 25.039], [7.098, 1.176, 26.85], [5.172, 3.638, 18.376], [0.041, 5.903, 21.475], [8.825, 9.908, 21.267], [8.847, 2.322, 26.425], [3.6, 3.617, 26.799], [3.269, 0.729, 19.013], [1.85, 7.57, 26.429], [1.849, 0.849, 25.039], [0.098, 1.177, 26.852], [3.6, 6.424, 26.85], [8.792, 1.897, 21.168], [1.802, 6.996, 21.215], [3.578, 4.707, 23.176], [0.098, 10.236, 25.328], [3.599, 4.985, 25.323], [8.832, 8.511, 22.695], [8.218, 9.192, 17.51], [5.356, 3.316, 22.715], [3.595, 5.932, 21.519], [7.114, 7.408, 22.953], [0.262, 9.951, 23.022], [7.064, 0.513, 19.346], [5.349, 7.571, 26.425], [1.848, 2.322, 26.427], [0.098, 8.867, 26.803], [5.362, 8.509, 22.724], [7.092, 9.942, 23.172], [7.068, 2.168, 22.94], [8.848, 0.846, 25.037], [1.84, 8.415, 22.764], [5.347, 8.819, 24.84], [7.063, 0.679, 21.466], [5.328, 9.9, 21.282], [5.349, 6.097, 25.035], [0.132, 4.71, 23.142], [7.096, 8.868, 26.8], [2.379, 9.489, 20.932], [7.098, 3.619, 26.801], [5.301, 1.9, 21.164], [0.095, 3.618, 26.798], [0.098, 4.986, 25.324], [8.849, 7.571, 26.428], [8.849, 6.098, 25.037], [0.052, 2.193, 22.939], [8.79, 3.306, 22.712], [5.322, 7.102, 21.239], [7.486, 4.244, 12.324], [10.06, 4.634, 13.884], [0.444, 0.133, 19.331], [6.819, 10.068, 17.877], [2.145, 8.972, 13.921], [6.777, 5.814, 19.242], [10.428, 5.549, 19.143], [10.19, 10.168, 13.612], [1.861, 1.601, 21.23], [9.458, 2.36, 14.976], [7.558, 4.28, 14.599], [2.068, 10.008, 19.245], [0.26, 1.943, 13.163], [9.609, 2.962, 18.736], [3.609, 2.182, 23.024], [2.995, 3.17, 19.368], [5.288, 5.325, 18.477], [6.993, 0.376, 12.747], [5.469, 7.616, 12.069], [1.472, 3.786, 17.684], [2.218, 8.766, 18.147], [2.174, 1.919, 14.386], [3.768, 1.42, 14.663], [3.525, 9.946, 23.193], [5.509, 4.878, 14.636], [3.824, 5.864, 19.272], [9.51, 4.633, 16.472], [4.639, 2.749, 15.251], [0.437, 9.154, 16.031], [10.367, 4.255, 18.0], [5.53, 8.994, 18.11], [7.069, 4.717, 23.162], [0.528, 8.905, 14.376], [8.86, 7.104, 21.163], [7.802, 0.933, 14.692]]}, "structure_after_r2SCAN": {"cell_angstrom": [10.5, 10.5, 32.0], "elements": "O O O O O O Si O Si Si Si O O O O O Si Si Si O O O O O O Si Si Si O O O Si O O O O Si O O O O Si O O O O Si Si O O Si Si O O Si O O O O O Si Si Si Si O O O Si O O O Si O O Hf O O Hf Hf Hf O O O Hf O O O O Hf O O O Hf O O Hf O O O O Hf O Hf O O Hf O O O O O O Hf Hf Hf O Hf Hf O O O Hf Hf O Hf O O O Hf O Hf O O O O O O O O Hf Hf O O Hf O Na O O Tc O O O O O O O Tc Na O O Na Tc O Na O O O Tc O Na O O O O Tc O O Tc O Na", "tags": "010001100100101110101101100111011110100001101111011100001100000110101010222211121121122122122121222111221222211122111111122211121211212121222211111111111111111111111111111111111111", "positions_angstrom": [[2.609, 7.785, 8.184], [5.746, 5.196, 12.189], [5.663, 5.964, 8.4], [4.306, 8.141, 6.235], [8.296, 1.01, 6.072], [7.776, 8.449, 11.854], [4.251, 1.42, 11.613], [8.242, 5.737, 7.396], [5.286, 4.387, 8.334], [10.216, 5.832, 12.967], [10.488, 8.053, 6.349], [6.395, 3.799, 7.325], [10.249, 7.04, 14.087], [2.153, 3.563, 5.615], [5.348, 3.852, 9.852], [0.537, 0.348, 10.444], [1.757, 5.266, 10.843], [8.825, 5.439, 5.909], [0.61, 7.562, 9.485], [3.838, 4.085, 7.672], [1.84, 1.964, 8.911], [4.338, 8.132, 10.424], [0.274, 1.742, 5.905], [4.973, 1.12, 10.221], [2.653, 1.299, 11.36], [6.728, 1.001, 6.402], [0.624, 3.317, 6.15], [2.016, 0.76, 9.962], [9.836, 7.946, 10.411], [8.64, 0.449, 10.731], [6.477, 1.127, 8.03], [5.76, 0.191, 9.162], [8.934, 6.059, 11.976], [6.694, 9.735, 10.018], [3.346, 5.149, 11.0], [6.797, 8.0, 7.419], [0.72, 3.106, 9.171], [1.538, 8.068, 5.831], [9.853, 0.628, 8.1], [2.889, 5.972, 6.16], [6.051, 10.086, 5.978], [3.118, 8.559, 9.586], [9.761, 2.552, 9.674], [4.785, 4.361, 5.255], [1.132, 5.873, 12.211], [1.199, 3.785, 10.56], [9.208, 3.343, 14.594], [9.719, 0.92, 9.687], [9.567, 6.902, 5.611], [1.071, 6.004, 9.576], [7.467, 10.041, 11.418], [8.513, 7.307, 10.978], [9.976, 4.324, 5.58], [4.895, 9.647, 8.3], [7.15, 6.618, 8.213], [6.222, 2.207, 5.418], [4.233, -0.843, 15.496], [1.709, 8.305, 10.39], [7.487, 4.775, 5.146], [0.604, 3.731, 7.704], [3.409, 4.463, 6.138], [5.507, 8.925, 6.981], [6.265, 3.812, 5.704], [4.753, 4.372, 11.293], [2.836, 10.148, 9.239], [0.049, 7.833, 8.001], [4.529, 2.929, 12.122], [2.859, 7.511, 6.6], [7.654, 6.728, 9.751], [9.984, 9.557, 6.0], [4.369, 0.316, 12.845], [9.77, 0.587, 6.493], [8.712, 2.133, 24.395], [1.719, 7.384, 24.402], [6.962, 8.797, 24.881], [3.462, -0.262, 26.409], [3.455, 5.984, 22.574], [3.59, -0.679, 21.21], [1.702, 1.833, 22.278], [5.214, 0.885, 25.983], [7.164, -0.711, 16.041], [8.693, 3.252, 20.806], [3.467, 7.429, 26.36], [10.261, -0.622, 21.036], [5.154, 4.417, 16.554], [1.715, 4.662, 24.593], [6.965, 4.988, 26.405], [1.775, 3.063, 20.705], [6.963, 3.547, 24.879], [1.714, 2.134, 24.398], [-0.05, 5.984, 22.569], [5.217, 2.131, 24.396], [3.463, 8.797, 24.884], [5.173, 3.219, 20.759], [8.713, 7.382, 24.399], [6.974, 4.553, 21.044], [-0.035, 4.988, 26.407], [5.212, -0.59, 24.595], [6.964, -0.261, 26.405], [4.962, 2.142, 18.02], [-0.085, 4.525, 21.074], [8.684, 8.524, 20.846], [8.713, 0.885, 25.98], [3.465, 2.18, 26.354], [2.882, -0.71, 18.21], [1.716, 6.133, 25.985], [1.714, -0.588, 24.594], [-0.037, -0.26, 26.407], [3.466, 4.986, 26.405], [8.674, 0.521, 20.696], [1.679, 5.625, 20.788], [3.44, 3.279, 22.728], [-0.036, 8.799, 24.883], [3.464, 3.547, 24.879], [8.693, 7.106, 22.258], [8.375, 7.696, 17.387], [5.217, 1.903, 22.264], [3.464, 4.534, 21.092], [6.98, 5.992, 22.526], [0.154, 8.536, 22.556], [6.973, -0.842, 18.896], [5.215, 6.134, 25.981], [1.714, 0.885, 25.983], [-0.037, 7.43, 26.358], [5.237, 7.1, 22.277], [6.951, 8.523, 22.723], [6.936, 0.753, 22.479], [8.714, -0.591, 24.592], [1.718, 7.013, 22.321], [5.212, 7.382, 24.396], [6.926, -0.718, 21.012], [5.193, 8.503, 20.838], [5.215, 4.659, 24.59], [0.008, 3.28, 22.709], [6.961, 7.43, 26.355], [2.302, 8.101, 20.366], [6.964, 2.181, 26.357], [5.145, 0.498, 20.718], [-0.039, 2.181, 26.354], [-0.036, 3.549, 24.88], [8.714, 6.134, 25.984], [8.715, 4.661, 24.593], [-0.074, 0.771, 22.491], [8.662, 1.899, 22.258], [5.199, 5.706, 20.795], [7.694, 3.982, 11.983], [10.059, 4.415, 13.656], [0.184, -1.317, 18.921], [7.033, 8.729, 17.388], [2.035, 8.784, 13.751], [6.668, 4.304, 18.842], [10.379, 4.373, 18.851], [10.032, 9.824, 13.445], [1.742, 0.195, 20.728], [9.926, 1.947, 14.654], [7.686, 3.378, 14.185], [1.795, 8.583, 18.722], [0.737, 1.372, 12.936], [9.457, 1.904, 18.03], [3.466, 0.756, 22.595], [2.655, 1.77, 18.883], [5.143, 3.824, 18.138], [6.836, 0.348, 12.583], [5.454, 7.445, 12.055], [1.387, 2.798, 17.18], [1.834, 7.272, 17.692], [2.428, 1.124, 14.741], [4.03, 0.566, 14.615], [3.371, 8.52, 22.735], [5.629, 4.057, 14.296], [3.676, 4.434, 18.872], [9.454, 4.071, 16.162], [5.076, 1.781, 15.167], [0.451, 9.16, 15.947], [10.295, 3.265, 17.531], [5.628, 7.793, 17.26], [6.933, 3.291, 22.708], [0.456, 8.712, 14.322], [8.723, 5.724, 20.738], [7.789, 0.914, 14.508]]}, "run_times": ["melt and quench of 2 cells with the learned potential PET-MAD, 64 runs (180 atoms): 3,535 to 6,091 s each on 4 vCPUs (AMD EPYC).", "r²SCAN relaxation, 128 runs (180 atoms): 208 to 1,401 s each on 16 vCPUs (AMD EPYC, Intel Xeon).", "HSE06 single point (180 atoms): 2,008 s on 16 vCPUs (AMD EPYC)."]}